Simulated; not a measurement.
{"formula": "RuPtZnAl", "space_group": "F-43m", "property": "plasma frequency and Fermi velocity", "method": {"name": "r²SCAN", "program": "The DFT code and BoltzTraP2 26.3.1", "known_error": "In our tests on 28 metals, its plasma frequencies missed the measured ones by 13% in the median and were mostly too high, most of all in the magnets Fe and FeSn, at 1.7 and 2.6 times the measured."}, "notes": ["BoltzTraP2 interpolated the bands from 145 irreducible k-points. The sums over the Fermi surface are at 300 K, without spin–orbit coupling. The plasma frequency is Drude's, unscreened. All electrons are taken to have one mean free path λ, which isn't calculated. Correlations that make electrons heavier are left out."], "structure": {"cell": {"a": 6.011}, "sites": [["Ru", "4a", 0, 0, 0], ["Pt", "4b", 0.5, 0.5, 0.5], ["Zn", "4c", 0.25, 0.25, 0.25], ["Al", "4d", 0.75, 0.75, 0.75]], "relaxed_in": "r²SCAN", "starting_structure": "a calculated one from the Alexandria database"}, "values": {"plasma_frequency_eV": 6.15, "rms_fermi_velocity_1e5_m_per_s": 8.5, "resistivity_times_mean_free_path_1e-16_ohm_m2": 11.1}, "ground_state": {"method": "r²SCAN", "program": "dft", "energy_above_hull_meV_per_atom": 28, "magnetic_order": "none"}, "notes_on_the_results": {"notes": ["On their own k-mesh, these sums have 0.27 states per eV and atom at the Fermi level."]}, "run_times": {"this_property": ["r²SCAN single point with band energies, 3 runs (4 atoms, 9×9×9 k-mesh): from 8 s (bands at 56 k-points) to 14 s (bands at 320 k-points) on 4 vCPUs (AMD EPYC), summing to 31 s.", "BoltzTraP2, band interpolation and Boltzmann transport, 2 runs (4 atoms, 3 bands): 7 s (56 irreducible k-points) and 7 s (145 irreducible k-points) on 4 vCPUs (AMD EPYC).", "Together these used 3.0 vCPU-minutes."]}}